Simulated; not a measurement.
{"formula": "HgIn2Te4", "space_group": "I-42m", "property": "the elastic constants, and the bulk, shear and Young's moduli", "method": {"name": "small strains, starting from the crystal as relaxed in r²SCAN", "program": "VASP 6.6.1", "run_in": "r²SCAN", "as_run": ["VASP strained the relaxed crystal, in r²SCAN."], "in_general": "The cell is strained slightly along each independent direction, its atoms are relaxed, and the elastic constants are read from the stresses, in the ground state's own method and magnetic order. The moduli are Hill's means for a dense polycrystal at 0 K. They say how a perfect crystal gives at first, and nothing of when it yields or breaks. Our DFT code, VASP or ABINIT gives the forces and stresses, and our own scripts fit the constants to them. Outside our DFT code they also relax the atoms, and they correct VASP's stress for its cutoff.", "caveats": ["Two orderings of Hg and In have been reported. This is the one in I-42m, and the one in I-4 is calculated apart."]}, "notes": ["VASP strained the relaxed crystal, in r²SCAN."], "structure": {"cell": {"a": 6.266, "c": 12.84}, "sites": [["Hg", "2a", 0, 0, 0], ["In", "4d", 0, 0.5, 0.25], ["Te", "8i", 0.2762, 0.2762, 0.1148]], "relaxed_in": "r²SCAN", "starting_structure": "a guess, made by ordering Hg and In as in a defect stannite, in the cell of an entry of the Crystallography Open Database"}, "values": {"bulk_modulus_in_GPa": 28, "shear_modulus_in_GPa": 14, "Young's_modulus_in_GPa": 37}, "notes_on_the_results": {"notes": ["Elastic constants in GPa (atoms relaxed under strains of about 1%, x along a and y in the plane of a and b): C₁₁ = 40.1, C₁₂ = 26.0, C₁₃ = 19.9, C₃₃ = 37.8, C₄₄ = 18.3, C₆₆ = 24.7.", "A polycrystal, by Hill's mean: bulk modulus 27.6 GPa, shear modulus 14.3 GPa, Young's modulus 36.6 GPa, Poisson's ratio 0.28."]}, "run_times": {"this_calculation": ["The learned potential PET-OMat, finite-difference Hessian to precondition DFT's relaxation, 5 runs (7 atoms): 11 to 12 s each on 4 vCPUs (AMD EPYC), summing to 56 s.", "VASP, r²SCAN relaxation in a fixed cell for the elastic constants, 5 runs (7 atoms, 200 k-points): from 3.1 min (2 steps) to 10 min (5 steps) on 16 vCPUs, summing to 36 min.", "Together these used 9.6 vCPU-hours."]}}